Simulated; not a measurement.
{"formula": "RbMg4Mn6O15", "space_group": "Im-3m", "property": "surface energy and work function", "of": {"face": "(1 1 0)", "terminations": ["RbMg2O2 (out of RbMg2O3), with 2 Mn at 1.46 Å beneath it as cut", "O (out of RbMg2O3), with 2 Mn at 1.46 Å beneath it as cut"]}, "method": {"name": "r²SCAN on a slab", "program": "dft", "known_error": "In our r²SCAN tests on four faces of Fe and Ni, work functions were 0.25 to 1.0 eV too low, and Fe's mean surface energy matched measurement; other magnets' are untested."}, "notes": ["The slab was started in the crystal's magnetic order, and no other was tried at the face.", "The surface stress is rough: in our test on one face of a metal, it went from 0.8 to 1.9 N/m with the mesh and the thickness.", "The moments are sizes, for each element's outermost atoms, however deep those lie. Each is within a sphere whose radius is about 0.4 of its atom's shortest bond, so a change in that bond at the face changes the value by that alone.", "The cut shares one plane's atoms unevenly between the two sides, and a face that ends in a whole plane can have very different values.", "The slab's two sides differ, so its energy and stress are their means, and any pair of numbers is in the order of the terminations.", "The slab's atoms weren't shaken in DFT, so any distortion that orders the orbitals at the face may have been missed. In our tests with a U on six faces whose ions have a choice of orbitals, shaking lowered two surface energies, by 12 and 23%.", "The slab is bare and stoichiometric. A learned potential (PET-OMat) chose its cut and starting positions, from which r²SCAN relaxed it, with its middle held. A reconstruction may have been missed, and no other thickness was tried.", "The remaining notes are on the crystal's structure and ground state.", "Without a U, r²SCAN can turn an insulating oxide or halide with moments into a metal.", "r²SCAN can give a metal moments that are too large, or that the real one lacks, and can choose the wrong order."], "caution": "Some of these results are doubtful; see the notes after them.", "values": {"mean_surface_energy_J_per_m2": 1.47, "work_function_eV": [2.1, 6.6], "mean_tensile_surface_stress_averaged_over_directions_N_per_m": 0.3, "outer_atoms_move_out_from_slab_middle_A": [{"Rb": -0.4, "Mg": -0.11, "O": 0.13}, {"O": -0.46}], "moment_within_spheres_of_topmost_atoms_μB": [{"Mn": 3.18}, {"Mn": 2.45}], "their_moment_within_spheres_in_the_crystal_μB": [{"Mn": 2.96}, {"Mn": 2.96}]}, "structure": {"cell": {"a": 8.266}, "sites": [["Rb", "2a", 0, 0, 0], ["Mg", "8c", 0.25, 0.25, 0.25], ["Mn", "12d", 0.25, 0, 0.5], ["O", "6b", 0, 0.5, 0.5], ["O", "24h", 0, 0.2699, 0.2699]], "relaxed_in": "r²SCAN", "starting_structure": "a calculated one from the Materials Cloud three-dimensional crystals database, as copied in the data set Massive Atomic Diversity", "slab": {"atoms": 52, "thickness_A": 11.7, "surface_cell": {"a": 7.16, "b": 7.16, "gamma": 109.5}}}, "ground_state": {"method": "r²SCAN", "program": "dft", "energy_above_hull_meV_per_atom": 0, "magnetic_order": "ferromagnetic"}, "notes_on_the_results": {"notes": ["The cut breaks 10.3 Rb–O (3.16 Å), 8.3 Mg–O (2.08 Å) and 8.3 Mn–O (1.91 to 2.07 Å) bonds per nm², for the two new faces together.", "In r²SCAN+U (U = 1.7 eV on Mn) the crystal is a metal. Here it's relaxed and cut without the U, which our slabs keep only for closed shells, or for magnets with a clear gap. The slab's d or f electrons may still have settled in other orbitals than the crystal's, which isn't checked directly.", "Another cut of this face gives 1.35 J/m², as the mean of its two sides."]}, "run_times": {"this_property": ["The learned potential PET-OMat, first guess at the structure, which DFT may not use (26 atoms): 9 s on 4 vCPUs (Intel Xeon).", "The learned potential PET-OMat, screening and relaxations of candidate slabs, 5 runs: from 10 s (at most 96 atoms) to 4.3 min (at most 200 atoms, 6 faces) on 16 vCPUs (AMD EPYC), summing to 7.9 min.", "r²SCAN relaxation in a fixed cell, 5 runs (spin-polarised, cell with vacuum): from 80 s (52 atoms, 36 k-points, 4 steps) to 8.9 min (104 atoms, 15 k-points, 8 steps) on 16 vCPUs (AMD EPYC), summing to 21 min.", "r²SCAN single point, 8 runs (spin-polarised): from 82 s (78 atoms, 49 k-points, cell with vacuum) to 14 min (104 atoms, 28 k-points, cell with vacuum) on 16 vCPUs, summing to 32 min.", "r²SCAN single point with band energies (104 atoms, 28 k-points, bands at 15 k-points, spin-polarised, cell with vacuum): 12 min on 16 vCPUs (AMD EPYC).", "Together these used 20 vCPU-hours.", "These runs were for 5 cuts of its faces together."]}}